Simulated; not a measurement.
{"formula": "PbF2", "space_group": "Fm-3m", "property": "the electronic and static permittivities, Born charges and optical vibrations at Γ", "method": {"name": "the dielectric response, starting from the crystal as relaxed in BLYP", "program": "our DFT code", "run_in": "BLYP", "as_run": ["Our DFT code calculated the response to a field and the vibrations at Γ by perturbation theory in BLYP, for the relaxed crystal."], "by_quantity": ["birefringence: BLYP, of the electrons alone, at long wavelengths; in size", "refractive index: BLYP, of the electrons alone, at long wavelengths"], "in_general": "Perturbation theory gives the electronic permittivity and, except in most magnets, the Born charges. Where it can't take the ground state's functional, another stands in. Harmonic vibrations give the ions' part. Against measurements, r²SCAN's electronic permittivity was typically 5% off (HSE06's 2%), at worst 31% high or 66% low, and the top frequency 3%. Across 120 crystals, r²SCAN's static permittivity was typically 4% off below 20, and 21% above. Our DFT code gives the electrons' response and force constants. A repeat uses VASP. Our own scripts take slopes where runs give only forces or Berry phases, impose symmetry and sum rules, find the modes, and apply Gonze and Lee's formulas."}, "notes": ["Our DFT code calculated the response to a field and the vibrations at Γ by perturbation theory in BLYP, for the relaxed crystal."], "structure": {"cell": {"a": 6.063}, "sites": [["Pb", "4a", 0, 0, 0], ["F", "8c", 0.25, 0.25, 0.25]], "relaxed_in": "BLYP", "starting_structure": "a measured one from the Crystallography Open Database"}, "values": {"electronic_permittivity": 3.2, "static_permittivity": 37.9, "refractive_index": 1.79, "birefringence": 0, "lowest_optical_vibration_at_Γ_in_cm⁻¹": 88, "highest_vibration_at_Γ_without_the_longitudinal_shift_in_cm⁻¹": 232, "highest_vibration_at_Γ_with_the_longitudinal_shift_in_cm⁻¹": 303}, "notes_on_the_results": {"notes": ["Electronic permittivity ε∞, with the ions held: 3.20. Well below the gap and above the vibrations, the mean gives a refractive index of 1.790.", "Born charges in e, as means over directions: Pb +3.13, F −1.57.", "Static permittivity, with the ions free and the cell held: 37.9. The ions' part comes from the vibration at 88 cm⁻¹, whose kinetic energy is 85% F and 15% Pb.", "Optical vibrations at Γ, without the longitudinal shift, in cm⁻¹: 88* (×3), 232 (×3). Those marked * are infrared-active. The lowest one's kinetic energy is 85% F and 15% Pb, and the highest one's 100% F. With the field that a long polar wave brings, the highest frequency in any direction is 303 cm⁻¹, and that vibration's kinetic energy is 85% F and 15% Pb."]}, "run_times": {"this_calculation": ["Our DFT code, BLYP DFPT Γ-point phonons, permittivity and Born charges with their ground state (3 atoms, 6×6×6 k-mesh): 19 s on 4 vCPUs (Intel Xeon)."]}}